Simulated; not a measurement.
{"formula": "Pb(OH)I", "space_group": "Pnma", "property": "point defect", "of": {"defect": "H vacancy"}, "method": {"name": "HSE06 supercell at one k-point, with the atoms held where r²SCAN left them after a search in PBEsol, and corrected for its size", "program": "VASP 6.6.1, with our DFT code for the band gap and the permittivities, and pydefect 0.10.1 for the correction"}, "notes": ["Only the nearest neighbours are listed, so longer bonds may be left out.", "In such a compound of Pb, HSE06's gap may be too wide as well as too narrow, and the levels' depths err with it.", "The remaining notes are on the crystal's structure and ground state.", "The gap in r²SCAN is typically 20 to 30% too narrow, by our tests.", "With spin–orbit coupling a gap in r²SCAN is usually too narrow, so it needn't be nearer the real one than the gap without."], "caution": "Some of these results are doubtful; see the notes after them.", "structure": {"cell": {"a": 7.915, "b": 4.233, "c": 10.557}, "sites": [["Pb", "4c", 0.1803, 0.25, 0.0794], ["O", "4c", 0.3858, 0.25, 0.4656], ["H", "4c", 0.3146, 0.25, 0.3911], ["I", "4c", 0.4483, 0.25, 0.8189]], "relaxed_in": "r²SCAN", "starting_structure": "a measured one from the Crystallography Open Database"}, "values": {"host_band_gap_eV": 3.68, "stable_charges": null, "transition_levels": [{"charges": "+3/+1", "above_valence_band_eV": null, "below_conduction_band_eV": null}, {"charges": "+1/-1", "above_valence_band_eV": 0.64, "below_conduction_band_eV": 3.04}]}, "ground_state": {"method": "r²SCAN", "program": "our DFT code", "energy_above_hull_meV_per_atom": 0, "magnetic_order": "none"}, "notes_on_the_results": {"notes": ["Charges from +3 to −3 were calculated, in a supercell of 64 atoms whose images lie 11.6 Å apart. There, at one mean-value k-point, away from Γ, VASP relaxed about 27 defect structures with PBEsol, and then, with r²SCAN, the best at each charge that the defect held. A relaxation stops, often at its first step in the second functional, once it is predicted to gain under 4 meV more in the first or 8 meV in the second, and that gain is counted. One that runs out of steps may have up to 50 meV left. The size correction (after Kumagai and Oba) uses a static permittivity of 16 to 40 by axis.", "VASP then ran HSE06 on six of the defect's structures and on the perfect cell, with the atoms held. Those are the states that were stable in r²SCAN or might become so, and the hybrid hasn't tested any other charge. The valence-band top is the perfect cell's highest level, moved by r²SCAN's step from its k-point to the true top, and the gap of 3.7 eV is HSE06's by our DFT code. These values leave out spin–orbit coupling, which narrows the ground state's gap by 0.61 eV.", "The study in r²SCAN has these doubts. At a charge of +3, but for the move of the valence-band top to HSE06's, holes are bound hardly more deeply than in the perfect crystal, if at all, and may lie on the host. So that charge isn't counted. Whether a charge more positive than +1 is stable isn't known, since that turns on an energy that this method can't give. The hybrid ran only on its structures, so a level beside a charge of +3 isn't settled here either.", "As the Fermi level rises through the gap, the defect's charge seems to go from +3 to +1, then −1. (+3/+1) isn't settled: at a charge of +2, its electron might trap itself in so polar a crystal, and no distortion that would trap it was calculated. Whatever that state's energy, the charges +3 and +1 cross 0.23 eV above the valence-band top and 3.46 eV below the conduction-band bottom. The charge of +1 may not be stable at all, since the state at a charge of +2 may lie lower. (+1/−1) lies 0.64 eV above the valence-band top and 3.04 eV below the conduction-band bottom. It takes more than one electron at once (negative U), and there the charge 0 lies 0.44 eV higher.", "Counting from the valence-band top, the study from r²SCAN's energies, in the same gap, has (+3/+1) unsettled at 0.26 eV; (+1/−1) at 0.57 eV. Not all of that study's levels are settled.", "At a charge of −1, its nearest O (at first 0.97 Å away) moves about 0.1 Å outwards. At a charge of +1, one I atom nearby moves 1.2 Å towards the site, and then has 1 O at 1.97 Å. At a charge of +3, one I atom nearby moves 2.5 Å, into the empty site, and then has 1 O at 1.91 Å.", "At positive charges the search also started with the atom that has lost its H bonded to a neighbouring one. Where that left a charge with several likely forms, r²SCAN relaxed each, and chose among them. At 0 the hybrid was also run on a form or spin that lay a little higher, and took the lower by its own energies. A lower form that none of the starts leads to isn't ruled out."], "on_the_method": {"known_error": "This sort of defect wasn't checked systematically, but donors' levels deeper than 0.1 eV were 0.3 eV from measured ones on average, and anion vacancies' 0.5 eV."}}, "run_times": {"this_property": ["Our DFT code, r²SCAN single point, 2 runs (16 atoms): 9 s (36 k-points) and 16 s (120 k-points) on 4 vCPUs (AMD EPYC).", "Our DFT code, HSE06 single point with band energies (16 atoms, 20 k-points, bands at 7 k-points): 76 s on 16 vCPUs (Intel Xeon).", "Our DFT code, r²SCAN single point with band energies (16 atoms, 72 k-points, bands at 4 k-points): 9 s on 4 vCPUs (AMD EPYC).", "Our DFT code, r²SCAN DFPT Γ-point phonons, permittivity and Born charges with their ground state (16 atoms, 36 k-points, further k-points of its own for the field's response): 45 s on 16 vCPUs (AMD EPYC).", "Our DFT code, r²SCAN DFPT Γ-point phonons with their ground state (16 atoms, 120 k-points): 45 s on 16 vCPUs (AMD EPYC).", "pydefect, finite-size charge corrections, 45 runs: 2 to 7 s each on 4 vCPUs, summing to 2.4 min.", "Its runs, timed or not, include those on the perfect crystal, and the semilocal search for the defect's structures."]}}